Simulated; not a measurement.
{"formula": "TiTaCr", "space_group": "Amm2", "property": "magnetic ordering temperature, exchange couplings and magnons", "method": {"name": "r²SCAN linear response, with a classical Monte Carlo", "program": "The DFT code and UppASD 6.0.2"}, "notes": ["The spins are turned slightly, with all the electrons free to relax, and the energy is mapped on E = −Σ J e·e over pairs of unit vectors, so a positive J favours parallel spins.", "The model leaves out anisotropy, which can hold a collinear order against a small gain.", "The Curie–Weiss temperature is much rougher than an ordering temperature, and can have the wrong sign where couplings compete.", "A coupling's neighbours are the number of such pairs that an atom of its first site has, on average.", "An element's sites are numbered as they come in the structure.", "The values leave out spin–orbit coupling.", "The remaining notes are on the crystal's structure and ground state.", "r²SCAN puts the magnetic metals Cr, Fe and Co too low in energy beside many of their compounds, so one that has been made can seem unstable, most of all where that element is among its competing phases.", "r²SCAN can give a metal moments that are too large, or that the real one lacks, and can choose the wrong order."], "caution": "Some of these results are doubtful; see the notes after them.", "structure": {"cell": {"a": 8.459, "b": 5.114, "c": 8.665}, "sites": [["Ti", "4c", 0.2565, 0, 0], ["Ti", "4d", 0, 0.241, 0.4045], ["Ta", "4c", 0.2033, 0, 0.6619], ["Ta", "4c", 0.3255, 0, 0.3301], ["Cr", "2a", 0, 0, 0.16], ["Cr", "2b", 0.5, 0, 0.8258], ["Cr", "4e", 0.5, 0.24, 0.5831]], "relaxed_in": "r²SCAN", "starting_structure": "a calculated one from the Alexandria database"}, "values": {"curie_temperature_K": null, "mean_field_temperature_K": null, "curie_weiss_temperature_K": -367, "model_keeps_the_order": false, "magnon_bandwidth_meV": null, "mean_spins_with_what_they_induce_μB": {"Cr1": 2.05, "Cr2": 1.62, "Cr3": 0.66}, "chief_couplings": [{"pair": "Cr2–Cr3", "distance_Å": 2.44, "neighbours": 2, "spins": "opposed", "J_meV": -51.9}, {"pair": "Cr2–Cr3", "distance_Å": 2.6, "neighbours": 2, "spins": "opposed", "J_meV": -73.1}, {"pair": "Cr2–Cr3", "distance_Å": 4.39, "neighbours": 2, "spins": "opposed", "J_meV": -10.4}, {"pair": "Cr2–Cr3", "distance_Å": 4.42, "neighbours": 2, "spins": "opposed", "J_meV": -10.9}, {"pair": "Cr3–Cr3", "distance_Å": 2.45, "neighbours": 1, "spins": "parallel", "J_meV": -38.3}, {"pair": "Cr3–Cr3", "distance_Å": 2.66, "neighbours": 1, "spins": "parallel", "J_meV": -47.7}, {"pair": "Cr3–Cr3", "distance_Å": 5.11, "neighbours": 2, "spins": "parallel", "J_meV": -7.5}, {"pair": "Cr1–Cr3", "distance_Å": 4.48, "neighbours": 4, "spins": "parallel", "J_meV": 3.5}]}, "ground_state": {"method": "r²SCAN", "program": "dft", "energy_above_hull_meV_per_atom": 93, "magnetic_order": "ferrimagnetic", "kind_of_order_is_decided_in_this_method": false}, "notes_on_the_results": {"notes": ["In this calculation it is a metal. The moments on Ti2 (0.17 μB), Ta1 (0.12 μB) and Ta2 (0.11 μB) count as induced, and not as spins. Induced moments are by Hirshfeld's partitioning. The spins of Cr2 are given the atoms' own moments, by Hirshfeld's partitioning, since the DFT code's figure for the moment that turns with each is much smaller, or of the other sign. The magnons depend on that choice, and are rough.", "All of one atom's couplings add up to: Cr1 +15.7, Cr2 +261, Cr3 +48.3 meV. In such a sum each counts as positive where it favours this order. The model fades them out between 12 and 24 Å, and each sum is of the faded ones, though the chief couplings are given whole. In the model, parallel spins lie 143 meV per spin above this order, with the structure held.", "Cooled in UppASD, the model ends in a spiral or canted state, 1.7 meV per spin below this order. That gain is 3.5% of the cooled state's energy. In that state the Cr2–Cr3 pairs at 2.60 Å that are opposed in this order have a mean cosine of −0.79, and the Cr3–Cr3 pairs at 2.66 Å that are parallel in this order have a mean cosine of +0.28.", "In a classical Monte Carlo (UppASD) the cooled state orders at 175 K, against 546 K in mean field. Since that state isn't the collinear order that was calculated, neither of its temperatures is given as a value. Couplings from small turns may not hold so far from the calculated order, so they suggest only that turning some spins would lower it. Pairs with the small moments of Cr3 carry 88% of the couplings. Such moments change their size as they turn, which the model leaves out, so the temperatures are rough. In a ferrimagnet the Curie–Weiss temperature describes only the susceptibility far above the transition, and says little about the transition itself.", "The response is on a k-mesh of 500 points, with a smearing of 0.1 eV.", "A metal's distant couplings converge slowly. In our test on 142 metals of up to 16 atoms, by the force theorem, a k-mesh 1.5 times as fine, with the couplings faded out by 36 Å, changed the mean-field temperature by a median 1%. It changed those stiffnesses and magnon speeds that we would give as values by a median 3%, and one in ten by over 14%, and it reversed the order's stability against small turns in 9 of the metals.", "The remaining notes are on the crystal's structure and ground state.", "The magnetic order is undecided, since the lowest states are too close to rank with confidence."]}, "run_times": {"this_property": ["r²SCAN single point (12 atoms, 96 k-points, spin-polarised, light settings): 27 s on 4 vCPUs (Intel Xeon).", "r²SCAN single point with exchange couplings (12 atoms, 500 k-points, spin-polarised): 35 min on 16 vCPUs (Intel Xeon).", "UppASD, classical Heisenberg Monte Carlo temperature scan with the model's ground state (4 spins and 2,458 couplings per cell, supercells of some thousands of spins): 7.7 min on 4 vCPUs (AMD EPYC).", "Together these used 9.8 vCPU-hours."]}}